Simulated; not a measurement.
{"formula": "Mg5(BO3)3F", "space_group": "Pnma", "property": "point defect", "of": {"defect": "Eu on Mg's site", "site": ["Mg", "8d", 0.1312, 0.0571, 0.4996]}, "method": {"name": "r²SCAN supercell at one k-point, searched from several starting structures in PBEsol, corrected for its size, and set against HSE06's band edges", "program": "VASP 6.6.1, with our DFT code for the band edges and the permittivity, and pydefect 0.10.1 for the correction", "known_error": "Levels of a 4f shell weren't checked against measurement, but in r²SCAN Eu's lay 1.1 and 2.9 eV nearer the valence band, in two crystals, than an empirical model of spectra puts them; formation energies were 0.5 eV off for Schottky and Frenkel pairs, nearly all in halides, and a like calculation of neutral oxygen vacancies was 0.8 eV off."}, "notes": ["Each charge's spin was set by Hund's rule. Only the nearest neighbours are listed, so longer bonds may be left out.", "The remaining notes are on the crystal's structure and ground state.", "The gap in r²SCAN is typically 20 to 30% too narrow, by our tests."], "caution": "Some of these results are doubtful; see the notes after them.", "values": {"stable_charges": null, "transition_levels": null, "formation_energy_with_fermi_level_at_valence_band_top_eV": null, "formation_energy_with_fermi_level_in_mid_gap_eV": null}, "structure": {"cell": {"a": 10.046, "b": 14.822, "c": 4.528}, "sites": [["Mg", "4c", 0.0808, 0.25, 0.0027], ["Mg", "8d", 0.1312, 0.0571, 0.4996], ["Mg", "8d", 0.1515, 0.6487, 0.4891], ["B", "4c", 0.2223, 0.25, 0.4538], ["B", "8d", 0.0743, 0.576, 0.0354], ["O", "4c", 0.2537, 0.25, 0.7486], ["O", "8d", 0.0079, 0.1352, 0.8112], ["O", "8d", 0.0542, 0.5546, 0.7431], ["O", "8d", 0.1845, 0.5455, 0.194], ["O", "8d", 0.2007, 0.171, 0.2975], ["F", "4c", 0.4427, 0.25, 0.1849]], "relaxed_in": "r²SCAN", "starting_structure": "a calculated one from the Materials Project"}, "ground_state": {"method": "r²SCAN", "program": "our DFT code", "energy_above_hull_meV_per_atom": 0, "magnetic_order": "none"}, "notes_on_the_results": {"notes": ["Charges from +3 to −1 were calculated, in a supercell of 144 atoms whose images lie 9.1 Å apart. There, at one mean-value k-point, away from Γ, VASP relaxed 19 defect structures with PBEsol, and then, with r²SCAN, the best at each charge that the defect held. A relaxation stops, often at its first step in the second functional, once it is predicted to gain under 4 meV more in the first or 8 meV in the second, and that gain is counted. One that runs out of steps may have up to 50 meV left. The size correction (after Kumagai and Oba) uses a static permittivity of 6.5 to 7.2 by axis. Of three sites it is on the one that is lowest at a charge of +1, by 0.31 and 0.60 eV in PBEsol. Its other charges were started only there, and on another site its levels may differ.", "The band edges are HSE06's, by our DFT code, 7.3 eV apart. Aligned by the mean electrostatic potential, HSE06's valence-band top lies 0.90 eV below r²SCAN's, and its conduction-band bottom 0.21 eV above r²SCAN's, whose gap is 6.15 eV with the supercell's settings. Unless it is said below, a deep level stays put while those edges move, so its depth changes by that edge's shift.", "The defect's levels aren't settled, since at a charge of +2 a run didn't finish or didn't settle.", "The study goes on without counting those runs of the defect, so none of the numbers below is settled. That leaves no calculated state at a charge of +2, though one there may be stable. It may lie far lower, so any formation energy below may be far too high, and any charge beyond those that were calculated is a guess. As the Fermi level rises through the gap, the defect's charge goes from +1 to 0. (+1/0) lies 3.84 eV above the valence-band top and 3.43 eV below the conduction-band bottom.", "At a charge of +1, with six unpaired electrons and 98% of the atoms' spin on one Eu, it has 6 O at 2.20 to 2.33 Å, where Mg had 6 O at 2.04 to 2.21 Å. At a charge of 0, with seven unpaired electrons and 99% of the atoms' spin on one Eu, it has 6 O at 2.29 to 2.43 Å, where Mg had 6 O at 2.04 to 2.21 Å.", "Formation energy, not settled: 1.47 eV with the Fermi level in mid-gap (−2.17 eV at the valence-band top and 1.67 eV at the conduction-band bottom), under the conditions of growth that favour the defect most, with chemical potentials, counted from the elements at 0 K, of −2.12 eV for Eu and −1.49 eV for Mg, in equilibrium with solid EuB₆ from the Materials Project, solid Eu₃F₇ (structure by analogy), solid MgO from the Materials Project and solid Eu₂Mg(BO₃)₂ (structure by analogy). Where the energy is below zero, the defect would form until it had moved the Fermi level.", "At a charge of 0 the defect can capture a hole from the valence-band top, which frees 3.84 eV. Its luminescence isn't settled, since its levels aren't, so these numbers are only for information. The atoms then move, by 1.5 amu^½ Å in mass-weighted distance, and give 0.95 eV to phonons, so the emission peaks at 2.88 eV. Of that relaxation, 0.32 eV is the correction for the cell's size, mostly for the ions' polarisation beyond it. The motion and its forces are only those within the cell. By the forces that set off that motion, the phonons' mean energy is 84 meV, and so the Huang–Rhys factor is 11. That makes the band 0.67 eV wide at half its height in the cold, and 0.69 eV at 300 K. The two states' parabolas cross 2.2 eV up, which is the classical barrier to capture without light. Any error in HSE06's gap passes into these energies.", "At a charge of +2 and +1 at least one starting structure didn't settle, or rearranged the whole cell, and is left out. Where Eu has a partly filled d or f shell, its levels are less sure, since r²SCAN misplaces such a shell. Spin–orbit coupling is left out, though it is strong in the f shell of Eu."]}, "run_times": {"this_property": ["Our DFT code, r²SCAN single point (72 atoms, 16 k-points): 11 s on 16 vCPUs (AMD EPYC).", "Our DFT code, HSE06 single point with band energies (72 atoms, 8 k-points, bands at 1 k-point): 3.1 min on 32 vCPUs (AMD EPYC).", "Our DFT code, r²SCAN single point with band energies (72 atoms, 32 k-points, bands at 4 k-points): 20 s on 16 vCPUs (AMD EPYC).", "Our DFT code, r²SCAN DFPT Γ-point phonons, permittivity and Born charges with their ground state (72 atoms, 16 k-points, further k-points of its own for the field's response): 5.1 min on 16 vCPUs (AMD EPYC).", "pydefect, finite-size charge corrections, 20 runs: 2 to 4 s each on 4 vCPUs, summing to 63 s.", "Its runs, timed or not, include those on the perfect crystal, and any on an element, but not those behind its hull of competing phases."]}}